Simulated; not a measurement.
{"formula": "CaAg2RhF8", "space_group": "P2/m", "property": "magnetocrystalline anisotropy and orbital moments", "method": {"name": "r²SCAN with spin–orbit coupling, by second variation with a local stand-in for r²SCAN's exchange–correlation kernel in the spins' response", "program": "dft", "known_error": "On 20 ferromagnetic metals in our tests, given their measured structures and orders, it had the measured easy direction for 15 and the anisotropy constant within a factor of two for 10, but another order can reverse its sign."}, "notes": ["These values belong to the calculated collinear order, which may well not be the real one, and another order would have others.", "The finest k-mesh has 2,016 points, with 100 empty bands and a smearing of 0.1 eV.", "An element's sites are numbered as they come in the structure.", "The remaining notes are on the crystal's structure and ground state.", "Without a U, r²SCAN can turn an insulating oxide or halide with moments into a metal.", "r²SCAN can give a metal moments that are too large, or that the real one lacks, and can choose the wrong order."], "caution": "The crystal's structure or ground state is in some doubt; see the notes after the results.", "structure": {"cell": {"a": 4.453, "b": 6.952, "c": 5.452, "beta": 96.82}, "sites": [["Ag", "2i", 0, 0.2568, 0], ["Ca", "1g", 0.5, 0, 0.5], ["Rh", "1h", 0.5, 0.5, 0.5], ["F", "2m", 0.063, 0, 0.2524], ["F", "2n", 0.1187, 0.5, 0.2815], ["F", "4o", 0.4026, 0.2826, 0.7121]], "relaxed_in": "r²SCAN", "starting_structure": "a calculated one from the Alexandria database"}, "values": {"anisotropy_constant_MJ_per_m3": null}, "ground_state": {"method": "r²SCAN", "program": "dft", "energy_above_hull_meV_per_atom": 42, "magnetic_order": "ferromagnetic", "kind_of_order_is_decided_in_this_method": false}, "notes_on_the_results": {"notes": ["None of the figures below is given as a value, since it is an oxide or a halide that comes out as a metal, which is often false and then spoils the anisotropy.", "Spin–orbit coupling is added to the collinear state by second variation. In r²SCAN the spin moments within atomic spheres are Ag 0.24, Rh 0.17, F1 0.07, F2 0.07 μB. The net spin moment gives μ₀M = 0.07 T. The magnetic atoms are taken to be those of Ag and Rh.", "The easiest direction comes out as [304]. Spins along b cost 0.338 meV per magnetic atom more, and along [1 0 −0.43], the hardest, 0.630. The barrier between the first two is K = 0.97 MJ/m³, to within about 0.01 from the k-points and their smearing.", "Orbital moments within atomic spheres, in second variation, with the spins along [304] and then along b, and positive where parallel to the atom's spin: Ag 0.048 and 0.032; Rh 0.065 and 0.028; F1 −0.003 and 0.000; F2 0.004 and 0.000 μB.", "The remaining notes are on the crystal's structure and ground state.", "The magnetic order is undecided, since the lowest states are too close to rank with confidence.", "The ground state's Fermi level lies about 0.4 eV below a gap of about 1.9 eV, with 1 hole between them for every 12 atoms."]}, "run_times": {"this_property": ["r²SCAN single point with force-theorem magnetic anisotropy, 2 runs (12 atoms, 252 k-points, spin-polarised): 57 s and 3.2 min (2,016-point k-mesh for the non-self-consistent bands) on 16 vCPUs (AMD EPYC).", "pymatgen, Ewald sums of magnetic dipoles: 1 s on 4 vCPUs (Intel Xeon).", "Together these used 67 vCPU-minutes."]}}